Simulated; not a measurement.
{"formula": "LaPtAlGe2", "space_group": "I4mm", "property": "electric field gradients and quadrupole couplings", "method": {"name": "r²SCAN", "program": "dft", "known_error": "These runs use's own PAW data, which differ from the ground state's."}, "notes": ["The gradients are for atoms at rest. Vzz is the tensor's principal value of largest size. A coupling is the size of eQVzz/h, for the isotope's tabulated quadrupole moment Q (Stone, IAEA, INDC(NDS)-0833, 2021).", "Spin–orbit coupling is left out, which can move the gradients at and beside Pt. In our tests it moved some heavy elements' by next to nothing, and Bi's in Bi₂Se₃ by over half.", "We haven't compared a gradient at Pt with measurement, so the known error doesn't cover it."], "caution": "Some of these results are doubtful; see the notes after them.", "values": {"sites": {"La": {"Vzz_1e21_V_per_m2": 4.07, "asymmetry": 0.0, "isotope": "139La", "quadrupole_coupling_size_MHz": 20.3, "highest_NQR_line_MHz": 4.35}, "Pt": {"Vzz_1e21_V_per_m2": -6.25, "asymmetry": 0.0, "Vzz_axis": "along c (towards a neighbouring Al)"}, "Al": {"Vzz_1e21_V_per_m2": -2.56, "asymmetry": 0.0, "isotope": "27Al", "quadrupole_coupling_size_MHz": 9.07, "highest_NQR_line_MHz": 2.72}, "Ge": {"Vzz_1e21_V_per_m2": -8.29, "asymmetry": 0.73, "isotope": "73Ge", "quadrupole_coupling_size_MHz": 39.3, "highest_NQR_line_MHz": 6.25}}}, "structure": {"cell": {"a": 4.5, "c": 9.953}, "sites": [["La", "2a", 0, 0, 0], ["Pt", "2a", 0, 0, 0.3613], ["Al", "2a", 0, 0, 0.6046], ["Ge", "4b", 0, 0.5, 0.2459]], "relaxed_in": "r²SCAN", "starting_structure": "a calculated one from the Open Quantum Materials Database"}, "ground_state": {"method": "r²SCAN", "program": "dft", "energy_above_hull_meV_per_atom": 79, "magnetic_order": "none"}, "notes_on_the_results": {"notes": ["By Löwdin's projections in the DFT code, Pt's d orbitals hold 8.95 electrons, and dxy + dx²−y² − (dxz + dyz)/2 − dz² is −0.08, with z along the axis of Vzz. These counts move charge from anions to cations, so they compare only between sites with like neighbours, and to about 0.03 electron. A positive imbalance makes Vzz more positive, but uneven p orbitals, which aren't counted, often outweigh it.", "The gradient at Pt is what is left of large parts that cancel.", "At La, Al and Ge, a coarser mesh of k-points may change the gradient by up to a quarter, or by 0.04 × 10²¹ V/m² where it is small."]}, "run_times": {"this_property": ["r²SCAN single point with electric field gradients (5 atoms, 3,888 k-points): 65 s on 4 vCPUs (Intel Xeon).", "r²SCAN single point with electric field gradients on a coarser k-mesh as a check (5 atoms, 2,025 k-points): 64 s on 4 vCPUs (Intel Xeon).", "r²SCAN single point (5 atoms, 864 k-points): 10 s on 4 vCPUs (AMD EPYC).", "Together these used 9.3 vCPU-minutes."]}}